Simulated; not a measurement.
{"formula": "K3Ba2OsO6", "space_group": "C2/m", "property": "band gap", "method": {"name": "HSE06, without phonons or spin–orbit coupling", "program": "dft", "known_error": "In our one test on a magnet of a 4d or 5d metal HSE06's gap was about 2 eV wider than the measured one, and in 44 magnetic insulators of 3d metals it missed by 0.7 eV on average."}, "notes": ["Whether the gap is direct is judged in the zone of the magnetic cell, which is twice as large as the crystal's primitive cell and folds its bands.", "Excitations within a partly filled d shell can absorb light far below this gap.", "Spin–orbit coupling, which is left out, may change this gap.", "The remaining notes are on the crystal's structure and ground state.", "The magnetic orders were compared without spin–orbit coupling, which is strong on Os, and can change which is lowest.", "r²SCAN can choose the wrong magnetic order, or give one to a crystal that really has none."], "values": {"band_gap_eV": 2.75, "gap_type": "indirect, but nearly direct", "least_direct_gap_eV": 2.76, "band_gap_with_spin_orbit_eV": null}, "structure": {"cell": {"a": 6.334, "b": 11.05, "c": 6.442, "beta": 109.21}, "sites": [["K", "2a", 0, 0, 0], ["K", "4g", 0, 0.3465, 0], ["Ba", "4h", 0, 0.1679, 0.5], ["Os", "2d", 0, 0.5, 0.5], ["O", "4i", 0.2988, 0, 0.6863], ["O", "8j", 0.1935, 0.3704, 0.6926]], "relaxed_in": "r²SCAN", "starting_structure": "a calculated one from the Alexandria database"}, "ground_state": {"method": "r²SCAN", "program": "dft", "energy_above_hull_meV_per_atom": 35, "band_gap_eV": 1.56, "band_gap_with_spin_orbit_eV": 1.38, "magnetic_order": "antiferromagnetic"}, "notes_on_the_results": {"notes": ["HSE06 with spin–orbit coupling isn't set up here for magnets. The change that the coupling makes in r²SCAN would leave a gap of 2.57 eV, but what it does to this partly filled shell there needn't hold in HSE06."]}, "run_times": {"this_property": ["HSE06 single point with band energies (24 atoms, 24 k-points, bands at 6 k-points, spin-polarised): 78 s on 16 vCPUs (Intel Xeon)."]}}